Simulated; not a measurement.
{"formula": "LaRhAs2", "space_group": "Cmcm", "property": "Bader charges", "method": {"name": "r²SCAN, with Bader's analysis of the density", "program": "our DFT code", "known_error": "In our tests on over 100 crystals, our DFT code's and VASP's mean charges of an element differed by 0.01 e in the median, and by about 0.3 e at most, in perchlorates, where our DFT code's match a calculation with all the electrons."}, "notes": ["Sites are numbered by element in the order of the structure's list, and are given only where an element's atoms differ by 0.05 e or more.", "A Bader charge is not an oxidation state: in a salt it's usually smaller, and in an alloy it also counts how the atoms share the space.", "Our own script averages the atoms' charges, and gives any maximum of the density on a bond between two like atoms of a non-metal or metalloid to those atoms.", "Electrons between the atoms, as in an electride, count as an atom's unless the density has a maximum there."], "structure": {"cell": {"a": 4.403, "b": 16.478, "c": 4.6}, "sites": [["La", "4c", 0, 0.1085, 0.25], ["Rh", "4c", 0, 0.3147, 0.25], ["As", "4c", 0, 0.4629, 0.25], ["As", "4c", 0, 0.7473, 0.25]], "relaxed_in": "r²SCAN", "starting_structure": "a calculated one from the Alexandria database"}, "values": {"mean_charges_e": {"La": 1.62, "Rh": -0.51, "As": -0.55}, "charges_of_unlike_sites_e": {"As1": -0.77, "As2": -0.33}, "mean_basin_volumes_Å3": {"La": 22.0, "Rh": 18.5, "As": 21.5}}, "ground_state": {"method": "r²SCAN", "program": "our DFT code", "energy_above_hull_meV_per_atom": 67, "magnetic_order": "none"}, "notes_on_the_results": {"notes": ["The remaining notes are on the crystal's structure and ground state.", "The crystal's relaxation began in space group P2_1/m with 8 atoms in the primitive cell, and ended within 0.03 Å of the higher symmetry of space group Cmcm."]}, "run_times": {"this_property": ["Our DFT code, r²SCAN single point with Bader charges (8 atoms, 528 k-points): 14 s on 16 vCPUs (AMD EPYC)."]}}